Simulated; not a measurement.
{"formula": "YVCo2Sb2", "space_group": "Pmn2_1", "property": "effective masses", "method": {"name": "r²SCAN without spin–orbit coupling or phonons, as the bare bands' conductivity masses, averaged over each edge's carriers at 300 K", "program": "The DFT code and BoltzTraP2 26.3.1", "known_error": "We have no test on the edges of a gap that may lie between d levels, whose masses depend strongly on the functional."}, "notes": ["A carrier's mass is the harmonic mean over directions.", "The distance to the next band is the least at one k-point, among the states within 0.1 eV of the edge.", "Spin–orbit coupling on its heavy atoms can change the masses markedly.", "Coordinates of k are in the reciprocal axes of the conventional cell.", "The remaining notes are on the crystal's structure and ground state.", "r²SCAN puts the magnetic metals Cr, Fe and Co too low in energy beside many of their compounds, so one that has been made can seem unstable, most of all where that element is among its competing phases."], "caution": "The crystal's structure or ground state is in some doubt; see the notes after the results.", "structure": {"cell": {"a": 4.255, "b": 8.574, "c": 6.067}, "sites": [["Y", "2a", 0, 0.1205, 0], ["V", "2a", 0, 0.6178, 0.0255], ["Co", "2a", 0, 0.3943, 0.275], ["Co", "2a", 0, 0.8294, 0.2239], ["Sb", "2a", 0, 0.1454, 0.4991], ["Sb", "2a", 0, 0.6165, 0.5311]], "relaxed_in": "r²SCAN", "starting_structure": "a calculated one from the Open Quantum Materials Database"}, "values": {"electron_mass_mₑ": 2.3, "electron_masses_by_direction_mₑ": {"along a": 1.6, "along c": 1.7, "along b": 10}, "electron_density_of_states_mass_mₑ": 3.9, "effective_density_of_conduction_states_at_300_K_per_cm3": 1.9e+20, "conduction_bottom_at": "zone-boundary point k = (0.5, 0, 0)", "distance_to_the_next_conduction_band_eV": 0.0, "hole_mass_mₑ": 2.6, "hole_masses_by_direction_mₑ": {"along c": 1.7, "along a": 2.6, "along b": 5.0}, "hole_density_of_states_mass_mₑ": 5.2, "effective_density_of_valence_states_at_300_K_per_cm3": 3e+20, "valence_top_at": "near k = (0, 0, 0.47)", "distance_to_the_next_valence_band_eV": 0.0}, "ground_state": {"method": "r²SCAN", "program": "dft", "energy_above_hull_meV_per_atom": 118, "magnetic_order": "none"}, "notes_on_the_results": {"notes": ["Two bands meet at the conduction bottom, to within 5 meV.", "The remaining notes are on the crystal's structure and ground state.", "Without spin–orbit coupling, a narrow gap in r²SCAN of a compound of Sb, Te, Hg or Tl can be too wide as well as too narrow."]}, "run_times": {"this_property": ["r²SCAN single point with band energies, 2 runs (12 atoms, 108 k-points): 20 s (bands at 2 k-points) and 39 s (bands at 54 k-points) on 4 vCPUs (Intel Xeon).", "r²SCAN single point with band energies, 5 runs (12 atoms, 108 k-points): from 15 s (bands at 73 k-points) to 40 s (bands at 320 k-points) on 16 vCPUs (AMD EPYC), summing to 2.5 min.", "BoltzTraP2, band interpolation and Boltzmann transport (12 atoms, 8 bands, 613 irreducible k-points): 23 s on 4 vCPUs (Intel Xeon).", "Together these used 45 vCPU-minutes."]}}